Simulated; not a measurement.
{"formula": "LiP5", "space_group": "Pna2_1", "property": "elastic stiffness", "method": {"name": "r²SCAN, from the stresses under strains of about 1% with the atoms relaxed, at 0 K", "program": "dft", "known_error": "In our tests of r²SCAN on semiconductors and insulators without moments, the bulk modulus was typically 6% from the measured one (167 crystals), and the shear modulus 4%, mostly too high (57)."}, "notes": ["The constants are the independent ones, in Voigt's notation, with x along a and y in the plane of a and b.", "The first three moduli are a polycrystal's, as Hill's means of Reuss's and Voigt's bounds, and they give the sound speeds and the Debye temperature. The hydrostatic bulk modulus is a single crystal's, in the limit of zero pressure. The minimum conductivity is Cahill's estimate of what vibrations alone would carry in the same solid fully disordered, at high temperature, and isn't the crystal's.", "An elastically stable crystal can still have unstable vibrations.", "The remaining notes are on the crystal's structure and ground state.", "The gap in r²SCAN is typically 20 to 30% too narrow, by our tests."], "structure": {"cell": {"a": 10.52, "b": 6.689, "c": 6.588}, "sites": [["Li", "4a", 0.0781, 0.0373, 0], ["P", "4a", 0.0854, 0.5836, 0.3738], ["P", "4a", 0.0927, 0.5953, 0.858], ["P", "4a", 0.1304, 0.1105, 0.6306], ["P", "4a", 0.1915, 0.4459, 0.1154], ["P", "4a", 0.1919, 0.4214, 0.6154]], "relaxed_in": "r²SCAN", "starting_structure": "a measured one from the Crystallography Open Database"}, "values": {"bulk_modulus_GPa": 39.7, "shear_modulus_GPa": 26.5, "young_modulus_GPa": 65.1, "poisson_ratio": 0.23, "elastically_stable": true, "elastic_constants_GPa": {"C11": 85.9, "C12": 19.8, "C13": 16.7, "C22": 56.1, "C23": 9.5, "C33": 144, "C44": 17.0, "C55": 37.5, "C66": 14.5}, "density_g_per_cm3": 2.32, "hydrostatic_bulk_modulus_GPa": 37.3, "bulk_modulus_bounds_GPa": [37.3, 42.1], "shear_modulus_bounds_GPa": [23.2, 29.8], "universal_anisotropy_index": 1.6, "bulk_over_shear_modulus": 1.5, "young_moduli_along_x_y_z_GPa": [77.7, 51.3, 141], "linear_compressibilities_along_x_y_z_per_TPa": [7.33, 14.4, 5.13], "longitudinal_sound_speed_km_per_s": 5.69, "transverse_sound_speed_km_per_s": 3.38, "mean_sound_speed_km_per_s": 3.74, "debye_temperature_K": 416, "minimum_lattice_thermal_conductivity_W_per_m_K": 0.96}, "ground_state": {"method": "r²SCAN", "program": "dft", "energy_above_hull_meV_per_atom": 13, "magnetic_order": "none"}, "run_times": {"this_property": ["r²SCAN relaxation in a fixed cell for the elastic constants, 7 runs (24 atoms, 36 k-points): from 10 s (2 steps) to 38 s (7 steps) on 16 vCPUs (AMD EPYC), summing to 3.0 min."]}}